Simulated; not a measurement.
{"formula": "TiMo(PO4)3", "space_group": "R3c", "property": "electronic permittivity and Born charges", "method": {"name": "HSE06 perturbation theory, with the ions held, on the structure from r²SCAN+U (U = 1.4 eV on Ti and 2.7 eV on Mo), in its magnetic order", "program": "dft", "known_error": "In our tests of HSE06 on 15 magnetic insulators, beside four in which it gave no value or didn't finish, the electronic permittivity was typically 6% from the measured one, and no crystal's mean error was much over 10%, except in two compounds of Eu, whose values were 20 and 51% too high, but no tested crystal had a moment on a 4d or 5d metal."}, "notes": ["The indices and the reflectance, at normal incidence, hold well below the gap and above the vibrations, and the polarisability is by Clausius and Mossotti's relation. A single permittivity is a mean over directions, and the single index and the reflectance follow from the mean electronic permittivity. The principal indices are listed lowest first, and the birefringence is their spread.", "Tensors have x along a and y in the plane of a and b, and a Born tensor is that of the atom at its site's listed position, with a row for each direction of the field. An element's sites are numbered in the structure's order.", "The remaining notes are on the crystal's structure and ground state.", "The gap in r²SCAN+U may be too narrow, but a U on Mo or W can also open a gap in a crystal that is really a metal.", "r²SCAN+U can choose the wrong magnetic order, or give one to a crystal that really has none.", "A U can give moments to a compound with one d electron that really has none, as it does the metal SrVO₃, and VO₂, whose ions really pair."], "caution": "Some of these results are doubtful; see the notes after them.", "values": {"electronic_permittivity": 3.54, "refractive_index": 1.88, "principal_refractive_indices": [1.841, 1.902, 1.902], "birefringence": 0.061, "reflectance_below_the_gap": 0.094, "electronic_polarisability_Å3_per_formula_unit": 25.2, "electronic_permittivity_tensor": [[3.62, 0, 0], [0, 3.62, 0], [0, 0, 3.39]], "born_charges_e": [{"site": "Ti", "mean": 6.27, "tensor": [[6.42, -0.44, 0], [0.44, 6.42, 0], [0, 0, 5.96]]}, {"site": "Mo", "mean": 7.16, "tensor": [[7.31, 0, 0], [0, 7.31, 0], [0, 0, 6.84]]}, {"site": "P", "mean": 5.15, "tensor": [[5.46, -0.3, 0.41], [-0.46, 5.34, -0.21], [1.68, 0.53, 4.65]]}, {"site": "O1", "mean": -2.26, "tensor": [[-1.76, 0.87, 0.87], [0.75, -2.46, -1.37], [0.52, -1.28, -2.56]]}, {"site": "O2", "mean": -2.61, "tensor": [[-1.69, 0.98, 0.48], [1.32, -4.35, -1.57], [0.85, -1.84, -1.8]]}, {"site": "O3", "mean": -2.31, "tensor": [[-1.63, -0.88, -1.0], [-0.8, -2.5, -1.75], [-0.75, -1.62, -2.82]]}, {"site": "O4", "mean": -2.44, "tensor": [[-1.71, -1.17, -0.56], [-1.03, -3.87, -1.06], [-0.8, -1.42, -1.75]]}]}, "structure": {"cell": {"a": 8.633, "c": 21.44}, "sites": [["Ti", "6a", 0, 0, -0.0004], ["Mo", "6a", 0, 0, 0.2201], ["P", "18b", 0.0029, 0.2859, 0.1096], ["O", "18b", 0.0205, 0.1927, 0.0527], ["O", "18b", 0.0283, 0.1961, 0.772], ["O", "18b", 0.1573, 0.468, 0.8361], ["O", "18b", 0.1657, 0.4708, 0.1157]], "relaxed_in": "r²SCAN+U (U = 1.4 eV on Ti and 2.7 eV on Mo)", "starting_structure": "a calculated one from the Materials Project"}, "ground_state": {"method": "r²SCAN+U", "program": "dft", "energy_above_hull_meV_per_atom": 19, "magnetic_order": "antiferromagnetic", "kind_of_order_is_decided_in_this_method": false}, "notes_on_the_results": {"notes": ["Where the gap without exact exchange is narrow or closed, as it is here, HSE06's electronic permittivity can be far off.", "The structure's stability wasn't tested in HSE06. In r²SCAN+U a vibration at Γ is imaginary, at 326i cm⁻¹.", "The remaining notes are on the crystal's structure and ground state.", "The magnetic order is undecided, since the lowest states are too close to rank with confidence.", "The gap depends on the order: in r²SCAN+U and on the same k-points, another state, with a net moment of 1.0 μB per formula unit, has a gap that is 0.32 eV narrower."]}, "run_times": {"this_property": ["HSE06 single point (34 atoms, 16 k-points, spin-polarised): 2.5 min on 16 vCPUs (Intel Xeon).", "HSE06 DFPT permittivity and Born charges with their ground state (34 atoms, 16 k-points, spin-polarised): 26 min on 32 vCPUs (Intel Xeon).", "Together these used 14 vCPU-hours."]}}